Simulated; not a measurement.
{"material": "amorphous SiO₂/largely crystalline HfO₂ with an oxide layer of B", "family": "dipole layers between amorphous silica and largely crystalline hafnia", "design": {"dopant": "B", "codopant": null, "share": 50}, "added_cations_1e14_per_cm2": {"B": 7.26}, "method": "Learned potentials made this structure. NEP89 quenched the two films, and PET-MAD relaxed them, and then, with every mass set to 25 u, melted the middle of the stack at 5000 K, held it at 3200 K for 4.5 ps, cooled it to 1400 K in 9 ps and then to 100 K, and relaxed it. r²SCAN at 500 eV (PAW, Γ point, dipole correction) then relaxed it for up to 12 steps, towards 0.12 eV/Å. Atoms tagged 0 stayed where the potentials put them, and those tagged 2 moved as one body. A threshold shift is the vacuum step of a blank, which is the same stack with a layer of HfO₂, less this stack's.", "check_against_measurements": "This method missed its check: for six elements, differences between mean shifts were 0.32 V off, where 0.25 was allowed and predicting no change gives 0.44. That supports a large change's direction, and not its size. The other quantities are unchecked. No measured shift was compared for B.", "limits": "There is no silicon channel, gate metal or fixed charge, and the layer was put at the interface by hand. The potentials have no explicit long-range electrostatics. PET-MAD's energies favour large dipoles more than r²SCAN's do, so it probably exaggerates differences between layers. The slab's free faces can set its gap.", "note": "This is one small glass. Its step scatters by about 0.8 V from glass to glass, so only the mean of many is a prediction. A state's shares are as the DFT code divides it among the atoms, and another division would give other shares.", "caution": "Some of these results are doubtful; see the notes after them.", "zero_of_the_shifts": "The blank only adds HfO₂ to HfO₂, which should shift nothing, yet its vacuum step lies 0.26 ± 0.05 V from that of the stack with no layer, for an unknown cause. So the zero of these shifts is unsure by about that much, and those from the blank were mostly more negative than the measured ones. This layer's mean shift is negative from the blank and positive from the stack with no layer, so the calculation doesn't show which way it moves a threshold.", "threshold_shift_of_all_cells_V": {"mean": -0.07, "standard_error": 0.08, "cells": 127, "mean_from_the_stack_with_no_layer": 0.189}, "r2SCAN": {"vacuum_step_hafnia_less_silica_eV": -1.405, "slab_gap_eV": 4.458, "highest_filled_state_shares": {"Si": 0.0, "O": 0.94, "Hf": 0.03, "B": 0.03}, "lowest_empty_state_shares": {"Si": 0.0, "O": 0.4, "Hf": 0.6, "B": 0.0}, "threshold_shift_V": -0.447, "largest_force_left_eV_per_angstrom": 0.105, "dopants": {"B": {"effective_coordination_number": 2.91, "oxygen_bond_angstrom": 1.374, "share_of_its_oxygens_on_Si": 0.12, "share_of_its_oxygens_on_Hf": 0.44}}, "Si_O_Si_bridges": 47, "oxygens_on_one_Si": 2, "O_O_bonds": 0}, "structure_from_the_learned_potentials": {"cell_angstrom": [10.5, 10.5, 29.0], "elements": "Si Si Si O O O O O Si O O O O O O O O O Si O Si O O O Si O O O O O Si O Si O O Si Si O Si Si Si O O O Si O O O Si O O Si O Si Si O O O O O O O O Si O O O Si Si O Si Si Hf O O Hf Hf O Hf O O O O O O Hf O Hf O Hf Hf O O Hf Hf O O O O Hf O O Hf O O O O Hf Hf Hf O Hf O O O O O Hf O O O O O Hf O Hf Hf O Hf O O O Hf O Hf O O O O O Hf O O O O B O B O B O B O O O B O O O B O B B O", "tags": "10100011001001011011010010101011010110001111011001101101000110010101100012212221222112122222121212221112112111221111212111212122111122222121112111111111111111111111", "positions_angstrom": [[4.872, 8.087, 11.492], [5.356, 6.507, 6.044], [5.489, 1.676, 9.363], [4.18, 5.397, 5.883], [1.628, 4.806, 5.811], [1.114, 8.47, 7.978], [4.857, 2.66, 10.46], [4.901, 4.028, 12.643], [8.049, 5.33, 6.256], [6.78, 2.412, 8.709], [0.994, 2.084, 12.825], [6.089, 2.103, 6.192], [2.906, 4.525, 8.107], [3.503, 1.746, 12.53], [0.042, 10.028, 6.179], [8.685, 2.962, 11.542], [4.934, 6.702, 12.356], [6.75, 5.894, 5.45], [2.929, 5.598, 9.322], [5.696, 9.261, 12.253], [1.043, 8.726, 6.386], [5.48, 7.925, 9.995], [2.514, 9.02, 5.826], [9.442, 9.755, 8.512], [0.57, 1.754, 9.687], [4.476, 9.098, 7.73], [3.311, 8.448, 11.292], [7.927, 3.803, 6.764], [1.845, 10.159, 12.498], [8.487, 1.21, 6.961], [9.678, 4.067, 10.861], [2.003, 1.386, 10.392], [0.017, 8.71, 9.136], [10.431, 5.002, 11.982], [3.513, 2.834, 6.17], [2.1, 1.21, 12.021], [8.996, 1.372, 11.831], [0.571, 7.324, 5.725], [4.574, 1.642, 6.543], [4.758, 7.742, 8.564], [4.831, 2.518, 12.075], [10.016, 0.968, 10.64], [5.828, 0.307, 10.158], [5.989, 1.494, 12.548], [0.358, 5.767, 6.164], [0.302, 3.321, 9.946], [0.882, 9.179, 10.383], [5.62, 6.753, 7.626], [9.351, 6.058, 8.69], [1.578, 5.834, 10.19], [8.872, 4.989, 9.806], [4.083, 9.208, 6.149], [4.065, 5.197, 10.406], [1.272, 5.895, 11.797], [9.804, 0.37, 7.383], [9.669, 7.4, 9.516], [4.896, 7.964, 5.425], [0.142, 5.61, 7.785], [4.504, 1.344, 8.148], [7.931, 0.168, 11.685], [2.594, 5.329, 12.565], [0.369, 1.413, 8.088], [4.37, 0.25, 5.725], [4.136, 5.312, 12.025], [9.456, 5.36, 5.429], [1.097, 7.446, 12.299], [3.315, 7.041, 8.73], [1.774, 8.779, 11.649], [6.339, 0.145, 11.697], [8.207, 6.273, 7.576], [3.06, 4.377, 6.484], [7.349, 2.369, 7.172], [6.608, 7.387, 18.066], [9.94, 5.212, 23.519], [6.443, 8.019, 23.574], [8.124, 10.073, 19.374], [1.193, 9.17, 23.143], [9.942, 10.462, 23.52], [8.19, 3.92, 23.148], [0.815, 0.821, 14.839], [1.192, 7.7, 21.753], [1.19, 5.176, 21.561], [2.94, 5.212, 23.515], [8.213, 6.171, 17.978], [10.324, 9.193, 14.652], [2.942, 1.336, 22.045], [3.029, 9.033, 19.65], [8.194, 9.169, 23.148], [6.438, 2.77, 23.575], [6.441, 1.333, 22.05], [1.191, 3.92, 23.143], [8.189, 2.449, 21.761], [3.074, 3.816, 19.352], [2.942, 6.586, 22.045], [8.221, 4.857, 19.484], [4.7, 10.426, 21.562], [6.151, 9.052, 19.21], [2.942, 8.022, 23.57], [4.697, 5.176, 21.563], [4.692, 3.92, 23.145], [0.998, 3.525, 17.876], [2.947, 6.282, 19.942], [1.135, 10.146, 19.45], [8.192, 7.699, 21.759], [8.428, 7.763, 14.503], [9.98, 6.274, 19.876], [8.191, 5.173, 21.565], [2.821, 7.555, 18.246], [9.963, 7.534, 18.151], [2.661, 2.363, 18.02], [4.694, 7.7, 21.757], [9.939, 1.334, 22.048], [1.272, 6.247, 17.967], [6.457, 3.77, 19.706], [9.872, 9.042, 19.681], [6.487, 6.343, 19.879], [8.191, 10.424, 21.565], [6.648, 2.327, 18.132], [6.441, 5.21, 23.522], [9.963, 1.038, 19.946], [4.675, 6.539, 18.03], [5.298, 3.935, 17.605], [1.19, 10.425, 21.561], [9.924, 2.298, 18.371], [9.945, 8.022, 23.571], [4.586, 10.309, 19.498], [4.695, 9.17, 23.146], [1.189, 2.449, 21.754], [1.196, 4.919, 19.438], [6.057, 1.601, 16.268], [6.394, 1.046, 19.82], [9.938, 3.734, 19.813], [6.443, 6.584, 22.049], [4.692, 2.451, 21.756], [9.941, 6.585, 22.047], [6.442, 10.46, 23.524], [2.943, 10.463, 23.514], [8.284, 0.984, 17.984], [2.94, 2.772, 23.569], [5.035, 4.879, 15.45], [4.778, 5.016, 19.427], [2.894, 1.116, 19.868], [9.942, 2.772, 23.572], [8.197, 8.684, 17.849], [4.454, 1.081, 17.84], [4.555, 4.011, 16.433], [3.8, 8.883, 16.98], [7.497, 6.89, 14.842], [1.1, 1.012, 17.92], [0.922, 9.947, 14.994], [6.472, 6.934, 15.909], [0.224, 1.389, 13.745], [3.436, 3.279, 16.358], [10.053, 7.358, 16.156], [1.151, 8.747, 17.992], [9.654, 8.099, 15.138], [4.063, 0.296, 15.616], [8.286, 3.471, 17.872], [9.426, 1.222, 13.401], [6.065, 5.692, 15.243], [7.058, 5.696, 14.273], [4.903, 0.974, 16.456], [3.306, 9.694, 16.006], [2.098, 9.39, 15.413]]}, "structure_after_r2SCAN": {"cell_angstrom": [10.5, 10.5, 29.0], "elements": "Si Si Si O O O O O Si O O O O O O O O O Si O Si O O O Si O O O O O Si O Si O O Si Si O Si Si Si O O O Si O O O Si O O Si O Si Si O O O O O O O O Si O O O Si Si O Si Si Hf O O Hf Hf O Hf O O O O O O Hf O Hf O Hf Hf O O Hf Hf O O O O Hf O O Hf O O O O Hf Hf Hf O Hf O O O O O Hf O O O O O Hf O Hf Hf O Hf O O O Hf O Hf O O O O O Hf O O O O B O B O B O B O O O B O O O B O B B O", "tags": "10100011001001011011010010101011010110001111011001101101000110010101100012212221222112122222121212221112112111221111212111212122111122222121112111111111111111111111", "positions_angstrom": [[4.866, 8.119, 11.492], [5.356, 6.507, 6.044], [5.484, 1.688, 9.364], [4.18, 5.397, 5.883], [1.628, 4.806, 5.811], [1.114, 8.47, 7.978], [4.848, 2.67, 10.462], [4.888, 4.043, 12.66], [8.049, 5.33, 6.256], [6.78, 2.412, 8.709], [1.008, 2.143, 12.827], [6.089, 2.103, 6.192], [2.906, 4.525, 8.107], [3.506, 1.736, 12.53], [0.042, 10.028, 6.179], [8.699, 2.983, 11.552], [4.908, 6.73, 12.34], [6.75, 5.894, 5.45], [2.932, 5.597, 9.322], [5.702, 9.286, 12.257], [1.043, 8.726, 6.386], [5.472, 7.942, 9.995], [2.514, 9.02, 5.826], [9.442, 9.755, 8.512], [0.572, 1.762, 9.686], [4.476, 9.098, 7.73], [3.312, 8.525, 11.301], [7.927, 3.803, 6.764], [1.791, 10.187, 12.531], [8.487, 1.21, 6.961], [9.69, 4.083, 10.859], [1.998, 1.393, 10.404], [0.017, 8.71, 9.136], [10.434, 5.027, 11.977], [3.513, 2.834, 6.17], [2.086, 1.225, 12.034], [9.002, 1.391, 11.832], [0.571, 7.324, 5.725], [4.574, 1.642, 6.543], [4.758, 7.742, 8.564], [4.82, 2.536, 12.076], [10.012, 0.983, 10.636], [5.837, 0.327, 10.165], [5.992, 1.524, 12.547], [0.358, 5.767, 6.164], [0.309, 3.331, 9.943], [0.877, 9.194, 10.382], [5.62, 6.753, 7.626], [9.351, 6.058, 8.69], [1.58, 5.847, 10.188], [8.872, 4.988, 9.801], [4.083, 9.208, 6.149], [4.064, 5.191, 10.408], [1.276, 5.921, 11.793], [9.804, 0.37, 7.383], [9.67, 7.4, 9.515], [4.896, 7.964, 5.425], [0.142, 5.61, 7.785], [4.504, 1.344, 8.148], [7.937, 0.188, 11.706], [2.592, 5.346, 12.562], [0.369, 1.413, 8.088], [4.37, 0.25, 5.725], [4.134, 5.33, 12.025], [9.456, 5.36, 5.429], [1.11, 7.47, 12.296], [3.315, 7.041, 8.73], [1.766, 8.816, 11.657], [6.345, 0.17, 11.702], [8.207, 6.273, 7.576], [3.06, 4.377, 6.484], [7.349, 2.369, 7.172], [5.998, 8.272, 18.828], [9.325, 6.069, 24.279], [5.828, 8.876, 24.334], [7.494, 10.949, 20.146], [0.579, 10.027, 23.903], [9.327, 11.319, 24.28], [7.576, 4.776, 23.908], [0.773, 1.143, 14.973], [0.577, 8.557, 22.513], [0.575, 6.032, 22.321], [2.326, 6.069, 24.275], [7.595, 7.057, 18.755], [10.126, 9.6, 15.199], [2.327, 2.193, 22.805], [2.385, 9.888, 20.516], [7.579, 10.026, 23.908], [5.824, 3.626, 24.335], [5.826, 2.19, 22.81], [0.576, 4.777, 23.903], [7.574, 3.305, 22.521], [2.471, 4.698, 20.108], [2.328, 7.443, 22.805], [7.607, 5.728, 20.249], [4.085, 11.282, 22.322], [5.553, 9.91, 20.019], [2.328, 8.879, 24.33], [4.082, 6.033, 22.323], [4.077, 4.777, 23.905], [0.398, 4.41, 18.647], [2.348, 7.15, 20.707], [0.523, 11.038, 20.212], [7.578, 8.556, 22.519], [7.989, 8.49, 15.196], [9.362, 7.141, 20.644], [7.576, 6.03, 22.325], [2.213, 8.441, 19.082], [9.35, 8.424, 18.953], [2.064, 3.257, 18.782], [4.079, 8.557, 22.517], [9.325, 2.191, 22.808], [0.67, 7.138, 18.766], [5.837, 4.635, 20.488], [9.254, 9.932, 20.45], [5.87, 7.209, 20.628], [7.576, 11.28, 22.325], [6.036, 3.206, 18.915], [5.826, 6.067, 24.282], [9.362, 1.921, 20.704], [4.052, 7.431, 18.77], [4.716, 4.854, 18.362], [0.575, 11.282, 22.321], [9.313, 3.182, 19.135], [9.33, 8.878, 24.331], [3.954, 11.143, 20.2], [4.08, 10.027, 23.906], [0.575, 3.306, 22.514], [0.583, 5.784, 20.204], [5.483, 2.542, 16.999], [5.76, 1.905, 20.577], [9.33, 4.605, 20.578], [5.828, 7.44, 22.809], [4.077, 3.307, 22.515], [9.326, 7.442, 22.806], [5.827, 11.317, 24.284], [2.328, 11.319, 24.273], [7.664, 1.866, 18.762], [2.325, 3.629, 24.329], [4.484, 5.749, 16.183], [4.175, 5.893, 20.184], [2.286, 1.984, 20.593], [9.327, 3.628, 24.332], [7.577, 9.569, 18.621], [3.902, 2.036, 18.597], [3.98, 4.91, 17.185], [3.33, 9.96, 18.066], [6.98, 7.708, 15.548], [0.497, 1.901, 18.66], [0.716, 10.375, 15.503], [5.959, 7.795, 16.628], [0.218, 1.522, 13.78], [2.857, 4.182, 17.113], [9.455, 8.198, 16.989], [0.557, 9.636, 18.776], [9.232, 8.767, 15.825], [3.548, 1.128, 16.409], [7.671, 4.355, 18.655], [9.448, 1.255, 13.402], [5.509, 6.563, 15.965], [6.47, 6.552, 14.964], [4.351, 1.894, 17.222], [2.876, 10.525, 16.899], [1.789, 9.943, 16.269]]}, "notes_on_the_results": {"known_limit": "The melt's height was fixed by an assumed volume for each oxide, mostly near its crystal's, so the added thickness largely repeats that input, and says little about which volumes suit a glass. Also, the blank's own HfO₂ opens about two Si–O–Si bridges a cell, and leaves about four more oxygens on one Si, so a gain in bridges against the blank needn't mean that a layer makes any. "}, "run_times": ["melt and quench of 2 cells with the learned potential PET-MAD, 64 runs (164 atoms): 2,351 to 4,803 s each on 4 vCPUs (AMD EPYC, Intel Xeon).", "r²SCAN relaxation, 128 runs (164 atoms): 96 to 655 s each on 16 vCPUs (AMD EPYC, Intel Xeon).", "HSE06 single point, 4 runs (164 atoms): 414 to 902 s each on 16 vCPUs (AMD EPYC, Intel Xeon)."]}